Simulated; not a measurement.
{"formula": "Ti2Sn3", "space_group": "Cmce", "property": "pair of antisites", "of": {"defect": "Sn and Ti on each other's sites", "charge": 0}, "method": {"name": "r²SCAN supercell, relaxed in a fixed cell", "program": "dft", "known_error": "It wasn't checked against measurement; in seven tests a larger cell changed it by up to 0.34 eV, and may change it by more where the two atoms aren't neighbours or leave their sites."}, "notes": ["Two nearby atoms of unlike elements, from among Sn and Ti, were exchanged in a supercell of 80 atoms that repeats every 12.6 Å, and all atoms were relaxed in the fixed cell.", "An element's sites are numbered in the order in which the structure lists them.", "The values leave out spin–orbit coupling."], "values": {"energy_to_exchange_two_nearby_atoms_eV": 1.93}, "structure": {"cell": {"a": 5.967, "b": 19.99, "c": 7.022}, "sites": [["Ti", "8e", 0.25, 0.1631, 0.25], ["Ti", "8f", 0, 0.0807, 0.5472], ["Sn", "8e", 0.25, 0.0202, 0.25], ["Sn", "8f", 0, 0.1213, 0.9263], ["Sn", "8f", 0, 0.2244, 0.5713]], "relaxed_in": "r²SCAN", "starting_structure": "a measured one from the Crystallography Open Database"}, "ground_state": {"method": "r²SCAN", "program": "dft", "energy_above_hull_meV_per_atom": 0, "magnetic_order": "none"}, "notes_on_the_results": {"notes": ["The cheapest pair is Sn1–Ti1 (2.86 Å), whose exchange takes 1.93 eV.", "The mean distance to the atoms that were nearest to each site goes from 2.89 to 2.88 Å with Ti on Sn1's site (3 Sn and 4 Ti) and from 2.95 to 3.03 Å with Sn on Ti1's site (5 Ti and 6 Sn, which end at 2.86 to 3.16 Å).", "A learned potential (PET-OMat) gave DFT its first guesses, and found no other low minimum by pushing the atoms around this pair, leaving aside any in which it goes back. Also relaxed: Sn1–Ti2 (2.84 Å), 0.74 eV higher; Sn2–Ti1 (2.84 Å), 0.83 eV higher; Sn3–Ti1 (2.97 Å), 0.84 eV higher; Sn1–Ti2 (2.88 Å), 0.87 eV higher. Further pairs were relaxed only with that potential, which puts Sn2–Ti2 (3.10 Å), Sn2–Ti2 (2.78 Å) and Sn3–Ti2 (2.88 Å) higher, though it can misrank them."]}, "run_times": {"this_property": ["The learned potential PET-OMat, relaxations of a supercell with an antisite pair (80 atoms, 8 defect positions): 40 s on 16 vCPUs (Intel Xeon).", "r²SCAN relaxation in a fixed cell, 9 runs (80 atoms, 12 k-points): from 14 min (4 steps) to 89 min (spin-polarised, 8 steps) on 16 vCPUs, summing to 6.9 h.", "r²SCAN single point, 6 runs: from 47 s (20 atoms, 420 k-points) to 56 min (80 atoms, 12 k-points, spin-polarised) on 16 vCPUs (AMD EPYC), summing to 2.4 h.", "r²SCAN single point (20 atoms, 48 k-points): 16 s on 4 vCPUs (AMD EPYC).", "r²SCAN single point (80 atoms, 105 k-points): 22 min on 32 vCPUs (AMD EPYC).", "Together these used 160 vCPU-hours.", "Its runs, timed or not, include those on the perfect crystal."]}}